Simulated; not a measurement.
{"formula": "Al2MoO6", "space_group": "P4_2/mnm", "property": "relaxed structure and formation energy", "method": {"name": "r²SCAN", "program": "dft", "known_error": "On oxides and halides in our tests, it missed measured formation enthalpies by 0.07 eV per atom and volumes by 1% on average. Its competing phases and elements may have used any of our builds. Put on one zero, their energies agreed within 0.13 meV per atom in nine of ten, but about one magnetic run in fifty ended in another state."}, "notes": ["A learned potential took the relaxation's first steps, and DFT finished it. No distortion of lower symmetry was looked for, except any that an order of spins or orbitals brings, so the crystal may be unstable against one.", "The hull is built from a list of measured and predicted phases of these elements, in the same method. Most of those were relaxed by a learned potential and then loosely by DFT, which in a few left the potential's cell as it was.", "In our tests the cohesive energies of 22 transition metals missed by 0.4 eV per atom on average, and a compound carries its elements' errors in proportion.", "A label such as O1 counts that element's sites, in the structure's order.", "The formation energy is relative to fcc Al, bcc Mo and O₂ molecules.", "Our list of phases has no other structure of this formula, so none was compared.", "The gap in r²SCAN is typically 20 to 30% too narrow, by our tests."], "structure": {"cell": {"a": 4.487, "c": 8.572}, "sites": [["Al", "4e", 0, 0, 0.336], ["Mo", "2a", 0, 0, 0], ["O", "4f", 0.305, 0.305, 0], ["O", "8j", 0.3019, 0.3019, 0.3338]], "relaxed_in": "r²SCAN", "before_relaxation": {"source": "a calculated one from the Alexandria database", "space_group": "P4_2/mnm", "cell": {"a": 4.539, "c": 8.697}, "sites": [["Al", "4e", 0, 0, 0.336], ["Mo", "2a", 0, 0, 0], ["O", "4f", 0.3066, 0.3066, 0], ["O", "8j", 0.302, 0.302, 0.3326]]}}, "values": {"formation_energy_eV_per_atom": -2.715, "energy_above_hull_meV_per_atom": 60, "cohesive_energy_eV_per_atom": 6.03, "band_gap_eV": 1.22, "gap_is_direct": true, "least_direct_gap_eV": 1.22, "density_g_per_cm3": 4.73, "volume_Å3_per_atom": 9.59, "magnetic_order": "none", "dimensions_of_bonding": 3, "is_polar": false, "nearest_neighbours_Å": {"Al–O": 1.87, "Mo–O": 1.9}, "neighbours": {"Al": "6 O (2 at 1.87 and 4 at 1.92 Å) [AlO₆ octahedron, angles 82 to 98°]", "Mo": "6 O (4 at 1.90 and 2 at 1.94 Å) [MoO₆ octahedron, angles 83 to 97°]", "O1": "2 Al at 1.87 Å and 1 Mo at 1.94 Å", "O2": "1 Mo at 1.90 Å and 2 Al at 1.92 Å"}, "shortest_distances_of_other_pairs_Å": {"Al–Al": 2.81, "Al–Mo": 2.88}, "lowest_mixture_of_other_formulas": [{"formula": "Al2Mo3O12", "space_group": "Pbcn", "share_of_atoms": 0.63, "formation_energy_eV_per_atom": -2.462, "structure_is_from": "the Materials Project"}, {"formula": "Al2O3", "space_group": "R-3c", "share_of_atoms": 0.37, "formation_energy_eV_per_atom": -3.308, "structure_is_from": "the Materials Project"}], "energy_above_that_mixture_meV_per_atom": 60}, "notes_on_the_results": {"notes": ["Through its 6 O, Al shares edges with 1 Al and 1 Mo, and corners with 4 Al (Al–O–Al 131°) and 4 Mo. Through its 6 O, Mo shares edges with 2 Al, and corners with 8 Al.", "No moments survive from a start with parallel spins.", "The band gap is direct, at Γ."]}, "run_times": {"relaxation_and_ground_state": ["The learned potential PET-MAD, first guess at the structure, which DFT may not use (18 atoms): 10 s on 4 vCPUs (Intel Xeon).", "r²SCAN single point, 2 runs (18 atoms): 8 s (75 k-points, spin-polarised) and 10 s (216 k-points) on 4 vCPUs (AMD EPYC).", "r²SCAN relaxation (18 atoms, 75 k-points, 5 steps): 10 s on 4 vCPUs (AMD EPYC).", "r²SCAN single point with band energies, 2 runs (18 atoms, 75 k-points): 8 s (bands at 3 k-points) and 12 s (bands at 58 k-points) on 4 vCPUs (AMD EPYC).", "Together these used 3.9 vCPU-minutes."]}}